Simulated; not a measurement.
{"formula": "NbPd14Zn", "space_group": "P4/mmm", "property": "Bader charges", "method": {"name": "r²SCAN, with Bader's analysis of the density", "program": "our DFT code", "known_error": "In our tests on over 100 crystals, our DFT code's and VASP's mean charges of an element differed by 0.01 e in the median, and by about 0.3 e at most, in perchlorates, where our DFT code's match a calculation with all the electrons."}, "notes": ["Sites are numbered by element in the order of the structure's list, and are given only where an element's atoms differ by 0.05 e or more.", "A Bader charge is not an oxidation state: in a salt it's usually smaller, and in an alloy it also counts how the atoms share the space.", "Our own script averages the atoms' charges, and gives any maximum of the density on a bond between two like atoms of a non-metal or metalloid to those atoms.", "Electrons between the atoms, as in an electride, count as an atom's unless the density has a maximum there."], "structure": {"cell": {"a": 5.56, "c": 7.732}, "sites": [["Nb", "1a", 0, 0, 0], ["Pd", "1b", 0, 0, 0.5], ["Pd", "1d", 0.5, 0.5, 0.5], ["Pd", "2e", 0, 0.5, 0.5], ["Pd", "2f", 0, 0.5, 0], ["Pd", "8r", 0.2491, 0.2491, 0.2434], ["Zn", "1c", 0.5, 0.5, 0]], "relaxed_in": "r²SCAN", "starting_structure": "a calculated one from the Alexandria database"}, "values": {"mean_charges_e": {"Nb": 1.58, "Pd": -0.16, "Zn": 0.6}, "charges_of_unlike_sites_e": {"Pd1": 0.0, "Pd2": -0.08, "Pd3": -0.06, "Pd4": -0.27, "Pd5": -0.18}, "mean_basin_volumes_Å3": {"Nb": 12.3, "Pd": 15.4, "Zn": 11.1}}, "ground_state": {"method": "r²SCAN", "program": "our DFT code", "energy_above_hull_meV_per_atom": 33, "magnetic_order": "none"}, "run_times": {"this_property": ["Our DFT code, r²SCAN single point with Bader charges (16 atoms, 864 k-points): 52 s on 16 vCPUs (Intel Xeon)."]}}